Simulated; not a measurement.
{"formula": "YAg", "space_group": "Pm-3m", "property": "surface energy and work function", "of": {"face": "(1 0 0)", "terminations": ["Ag, with Y at 1.81 Å beneath it as cut", "Y, with Ag at 1.81 Å beneath it as cut"]}, "method": {"name": "r²SCAN on a slab", "program": "dft", "known_error": "In our r²SCAN tests, work functions were 0.2 eV too low on average and up to 0.7 (37 faces of 16 crystals), and five elements' mean surface energies within 21% of measurement; compounds' are untested."}, "notes": ["The surface stress is rough: in our test on one face of a metal, it went from 0.8 to 1.9 N/m with the mesh and the thickness.", "The cut breaks 30.4 Y–Ag (3.14 Å), 7.6 Ag–Ag (3.63 Å) and 7.6 Y–Y (3.63 Å) bonds per nm², for the two new faces together.", "The slab's two sides differ, so its energy and stress are their means, and any pair of numbers is in the order of the terminations.", "The slab is bare and stoichiometric. A learned potential (PET-OMat) chose its cut and starting positions, from which r²SCAN relaxed it, with its middle held. A reconstruction may have been missed, and no other thickness was tried."], "caution": "The crystal's structure or ground state is in some doubt; see the notes after the results.", "values": {"mean_surface_energy_J_per_m2": 1.28, "work_function_eV": [3.99, 3.25], "mean_tensile_surface_stress_averaged_over_directions_N_per_m": 0.7, "outer_atoms_move_out_from_slab_middle_A": [{"Ag": -0.1}, {"Y": -0.12}]}, "structure": {"cell": {"a": 3.625}, "sites": [["Y", "1a", 0, 0, 0], ["Ag", "1b", 0.5, 0.5, 0.5]], "relaxed_in": "r²SCAN", "starting_structure": "a measured one from the Crystallography Open Database", "slab": {"atoms": 8, "thickness_A": 14.5, "surface_cell": {"a": 3.63, "b": 3.63, "gamma": 90.0}}}, "ground_state": {"method": "r²SCAN", "program": "dft", "energy_above_hull_meV_per_atom": 0, "magnetic_order": "none"}, "notes_on_the_results": {"notes": ["Another cut of this face gives 1.27 J/m².", "The remaining notes are on the crystal's structure and ground state.", "Learned potentials relaxed some other structures of this formula and put them higher, and DFT didn't calculate them, so one may still be lower."]}, "run_times": {"this_property": ["The learned potential PET-OMat, first guess at the structure, which DFT may not use (2 atoms): 11 s on 4 vCPUs (AMD EPYC).", "The learned potential PET-OMat, screening and relaxations of candidate slabs, 3 runs (at most 112 atoms): from 22 s (1 face) to 39 s (7 faces) on 16 vCPUs (AMD EPYC), summing to 83 s.", "r²SCAN relaxation in a fixed cell, 2 runs (cell with vacuum, 4 steps): 24 s (8 atoms, 100 k-points) and 45 s (12 atoms, 80 k-points) on 4 vCPUs (Intel Xeon 6975P-C).", "r²SCAN relaxation in a fixed cell, 3 runs (cell with vacuum, 4 steps): from 17 s (14 atoms, 64 k-points) to 52 s (28 atoms, 40 k-points) on 16 vCPUs, summing to 92 s.", "r²SCAN single point, 9 runs: from 6 s (2 atoms, 4,050 k-points) to 1.9 min (28 atoms, 77 k-points, cell with vacuum) on 4 vCPUs, summing to 5.6 min.", "r²SCAN single point (16 atoms, 120 k-points, cell with vacuum): 28 s on 16 vCPUs (AMD EPYC).", "Together these used 82 vCPU-minutes.", "These runs were for 5 cuts of its faces together."]}}